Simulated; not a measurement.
{"formula": "Cs2LiLuCl6", "space_group": "Fm-3m", "property": "phonon spectrum", "method": {"name": "harmonic phonons by finite displacements in r²SCAN+rVV10", "program": "The DFT code for the forces and phonopy 4.13 for the interpolation, with our own scripts for the force constants and sums", "known_error": "In our tests of r²SCAN on insulators without moments, the highest optical frequency at Γ, without any longitudinal shift, was typically 1.3% from the measured one (91 crystals) and the entropy at 298 K 1.2% (62), with nine in ten within about 6 and 4%, but one soft polar mode was 30% too low."}, "notes": ["The force constants are from frozen waves at 6 distinct wavevectors, on a superlattice that is at least 20 Å across.", "The LO–TO splitting is from Born charges and ε∞ found by perturbation theory with r²SCAN.", "The sums over the modes are given whether or not the crystal survives to each temperature, and leave out anharmonicity and thermal expansion.", "An instability between the calculated wavevectors could be missed, as could a weak one to a uniform strain.", "The Debye temperature is that of a Debye spectrum with the same mean frequency, and can lie far from the usual one, which rests on the sound waves.", "The dispersion's lines are in the reciprocal axes of the conventional cell, and run from Γ up to the wave that doubles the primitive cell. A point with * is interpolated, which is least sure for the lowest branches, and can make a real mode imaginary. At ζ = 0 the longitudinal modes have their shift for that direction.", "The remaining notes are on the crystal's structure and ground state.", "The gap of a halide in r²SCAN+rVV10 is typically 25 to 35% too narrow, by our tests."], "structure": {"cell": {"a": 10.306}, "sites": [["Cs", "8c", 0.25, 0.25, 0.25], ["Li", "4a", 0, 0, 0], ["Lu", "4b", 0.5, 0.5, 0.5], ["Cl", "24e", 0.2502, 0, 0]], "relaxed_in": "r²SCAN+rVV10", "starting_structure": "a calculated one from the Materials Project"}, "values": {"has_imaginary_modes": false, "highest_frequency_cm-1": 298, "optical_frequencies_at_gamma_cm-1": [57, 57, 57, 60, 60, 60, 68, 68, 68, 104, 104, 104, 119, 119, 119, 148, 148, 148, 208, 208, 208, 218, 218, 248, 248, 248, 293], "frequencies_at_zone_boundary_cm-1": {"L": [38, 38, 51, 51, 58, 60, 70, 70, 79, 81, 85, 85, 91, 110, 110, 128, 128, 138, 138, 142, 149, 206, 206, 226, 226, 233, 234, 234, 284, 298], "X": [49, 49, 51, 51, 55, 62, 66, 66, 70, 73, 104, 104, 109, 109, 109, 119, 119, 128, 128, 128, 154, 207, 207, 208, 219, 248, 248, 253, 261, 282]}, "dispersion_cm-1": {"(ζ, 0, 0)": {"ζ = 0": [0, 0, 0, 57, 57, 57, 60, 60, 60, 68, 68, 70, 104, 104, 104, 119, 119, 148, 148, 148, 149, 208, 208, 218, 218, 241, 249, 249, 284, 293], "ζ = 1/2": [32, 32, 47, 56, 56, 56, 61, 68, 68, 78, 80, 80, 107, 107, 107, 119, 119, 140, 141, 141, 151, 208, 208, 217, 219, 233, 248, 248, 278, 291], "ζ = 1": [49, 49, 51, 51, 55, 62, 66, 66, 70, 73, 104, 104, 109, 109, 109, 119, 119, 128, 128, 128, 154, 207, 207, 208, 219, 248, 248, 253, 261, 282]}, "(ζ, ζ, 0)": {"ζ = 0": [0, 0, 0, 57, 57, 57, 60, 60, 60, 68, 68, 70, 104, 104, 104, 119, 119, 148, 148, 148, 149, 208, 208, 218, 218, 241, 249, 249, 284, 293], "ζ = 1/2": [36, 43, 53, 54, 55, 60, 69, 70, 77, 78, 83, 85, 99, 109, 115, 120, 122, 136, 141, 145, 145, 206, 208, 219, 226, 231, 234, 249, 281, 292], "ζ = 1": [49, 49, 51, 51, 55, 62, 66, 66, 70, 73, 104, 104, 109, 109, 109, 119, 119, 128, 128, 128, 154, 207, 207, 208, 219, 248, 248, 253, 261, 282]}, "(ζ, ζ, ζ)": {"ζ = 0": [0, 0, 0, 57, 57, 57, 60, 60, 60, 68, 68, 70, 104, 104, 104, 119, 119, 148, 148, 148, 149, 208, 208, 218, 218, 241, 249, 249, 284, 293], "ζ = 1/4*": [25, 25, 45, 55, 55, 57, 68, 68, 68, 72, 75, 75, 100, 108, 108, 121, 121, 144, 144, 147, 149, 206, 206, 222, 222, 236, 242, 242, 283, 296], "ζ = 1/2": [38, 38, 51, 51, 58, 60, 70, 70, 79, 81, 85, 85, 91, 110, 110, 128, 128, 138, 138, 142, 149, 206, 206, 226, 226, 233, 234, 234, 284, 298]}}, "density_of_states": {"bin_width_cm-1": 20, "percent_of_modes": [0, 3, 15, 16, 7, 11, 11, 8, 0, 0, 10, 8, 6, 2, 5]}, "mean_frequency_cm-1": 134, "mean_frequency_by_element_cm-1": {"Cs": 58, "Li": 213, "Lu": 109, "Cl": 151}, "debye_temperature_of_the_mean_frequency_K": 258, "widest_gap_cm-1": 51, "branch_groups": [{"branches": 21, "range_cm-1": [0, 154], "kinetic_energy_percent": {"Cl": 59, "Cs": 28, "Lu": 12}}, {"branches": 7, "range_cm-1": [205, 253], "kinetic_energy_percent": {"Cl": 56, "Li": 38}}, {"branches": 2, "range_cm-1": [261, 298], "kinetic_energy_percent": {"Cl": 85}}], "zero_point_energy_meV_per_atom": 25.0, "vibrational_free_energy_meV_per_atom": {"50 K": 24, "100 K": 18, "200 K": -8, "298 K": -45, "600 K": -201, "1000 K": -468}, "vibrational_entropy_J_per_K_mol_atoms": {"50 K": 6.8, "100 K": 16.9, "200 K": 31.3, "298 K": 40.6, "600 K": 57.6, "1000 K": 70.2}, "isochoric_heat_capacity_J_per_K_mol_atoms": {"50 K": 10.8, "100 K": 18.1, "200 K": 22.7, "298 K": 23.9, "600 K": 24.7, "1000 K": 24.8}, "isochoric_specific_heat_at_298_K_J_per_g_K": 0.361, "mean_on_site_force_constant_N_per_m": {"Cs": 29, "Li": 19, "Lu": 177, "Cl": 58}, "rms_displacement_along_one_axis_at_298_K_Å": {"Cs": 0.144, "Li": 0.177, "Lu": 0.104, "Cl": 0.142}, "rms_displacement_along_one_axis_at_0_K_Å": {"Cs": 0.049, "Li": 0.11, "Lu": 0.036, "Cl": 0.063}}, "ground_state": {"method": "r²SCAN+rVV10", "program": "dft", "energy_above_hull_meV_per_atom": 0, "magnetic_order": "none"}, "notes_on_the_results": {"notes": ["The optical frequencies at Γ are without the shift of the longitudinal modes, which takes none above the highest.", "The zone's boundary is listed only where a wave doubles the cell. The softest mode there has 49% of its kinetic energy on Cs, 26% on Lu and 26% on Cl, and moves the atoms mostly across the wavevector. Cs moves furthest."]}, "run_times": {"this_property": ["r²SCAN+rVV10 single point, 5 runs (10 atoms, 4×4×4 k-mesh): 10 to 26 s each on 4 vCPUs (AMD EPYC), summing to 1.9 min.", "r²SCAN+rVV10 single point, 20 runs: from 13 s (20 atoms, 32 k-points) to 33 s (40 atoms, 16 k-points) on 16 vCPUs (AMD EPYC), summing to 7.6 min.", "r²SCAN DFPT permittivity and Born charges with their ground state (10 atoms, 4×4×4 k-mesh, further k-points of its own for the field's response): 21 s on 4 vCPUs (AMD EPYC).", "phonopy, phonon spectrum and thermal properties from given force constants (10 atoms): 2 s on 4 vCPUs (Intel Xeon).", "phonopy, phonon density of states from given force constants (10 atoms): 3 s on 4 vCPUs (Intel Xeon).", "phonopy, phonon dispersion from given force constants (10 atoms): 2 s on 4 vCPUs (Intel Xeon).", "Together these used 2.2 vCPU-hours."]}}